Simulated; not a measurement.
{"formula": "Na2AgCeBr6", "space_group": "C2", "property": "band gap", "method": {"name": "HSE06, without phonons or spin–orbit coupling", "program": "dft", "known_error": "We have no test on such magnets, and in our tests on 44 magnetic insulators of 3d metals HSE06 missed the measured gap by 0.7 eV on average."}, "notes": ["The least direct gap is taken within one spin.", "HSE06's band edges were sought on its k-mesh, at points where the ground state's bands lie at or near their edges, and where its own levels pointed to a narrower gap. So a place that symmetry doesn't fix is usually taken from those bands, and is only rough.", "Coordinates of k are in the reciprocal axes of the conventional cell.", "The remaining notes are on the crystal's structure and ground state.", "r²SCAN+U can choose the wrong magnetic order, or give one to a crystal that really has none."], "caution": "The crystal's structure or ground state is in some doubt; see the notes after the results.", "values": {"band_gap_eV": 4.58, "gap_type": "indirect", "valence_top_at": "near k = (0.33, 1, 0)", "conduction_bottom_at": "Γ", "least_direct_gap_eV": 4.68, "least_direct_gap_at": "Γ", "sizes_of_the_largest_moments_within_atomic_spheres_μB": {"Ce": 0.99}}, "structure": {"cell": {"a": 7.485, "b": 12.823, "c": 6.969, "beta": 110.56}, "sites": [["Na", "2a", 0, 0, 0], ["Na", "2a", 0, 0.3332, 0], ["Ag", "2b", 0, 0.8311, 0.5], ["Ce", "2a", 0, 0.662, 0], ["Br", "4c", 0.2332, 0.8294, 0.2542], ["Br", "4c", 0.25, 0.4974, 0.2442], ["Br", "4c", 0.2531, 0.1704, 0.2447]], "relaxed_in": "r²SCAN+U (U = 1 eV on Ce)", "starting_structure": "a calculated one, made by putting other elements into a structure from the Materials Project or the Crystallography Open Database and relaxing it with the learned potential PET-OMat"}, "ground_state": {"method": "r²SCAN+U", "program": "dft", "energy_above_hull_meV_per_atom": 25, "band_gap_eV": 2.13, "magnetic_order": "ferromagnetic", "kind_of_order_is_decided_in_this_method": false}, "notes_on_the_results": {"notes": ["Both edges belong to the majority spin.", "The remaining notes are on the crystal's structure and ground state.", "The magnetic order is undecided, since the lowest states are too close to rank with confidence."]}, "run_times": {"this_property": ["HSE06 single point with band energies (10 atoms, 3×3×3 k-mesh, bands at 8 k-points, spin-polarised): 4.7 min on 16 vCPUs (Intel Xeon)."]}}